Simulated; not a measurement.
{"formula": "Na3Cd2RhO6", "space_group": "C2/m", "property": "band gap", "method": {"name": "HSE06, without phonons or spin–orbit coupling", "program": "dft", "known_error": "In our one test on a magnet of a 4d or 5d metal HSE06's gap was about 2 eV wider than the measured one, and in 44 magnetic insulators of 3d metals it missed by 0.7 eV on average."}, "notes": ["Whether the gap is direct is judged in the zone of the magnetic cell, which is twice as large as the crystal's primitive cell and folds its bands.", "The remaining notes are on the crystal's structure and ground state.", "Without a U, r²SCAN can turn an insulating oxide or halide with moments into a metal.", "r²SCAN can give a metal moments that are too large, or that the real one lacks, and can choose the wrong order."], "caution": "Some of these results are doubtful; see the notes after them.", "values": {"band_gap_eV": 1.04, "gap_type": "indirect", "least_direct_gap_eV": 1.17}, "structure": {"cell": {"a": 5.656, "b": 9.763, "c": 5.646, "beta": 110.16}, "sites": [["Na", "2a", 0, 0, 0], ["Na", "4g", 0, 0.3331, 0], ["Cd", "4h", 0, 0.168, 0.5], ["Rh", "2d", 0, 0.5, 0.5], ["O", "4i", 0.2815, 0, 0.7059], ["O", "8j", 0.2175, 0.3536, 0.7169]], "relaxed_in": "r²SCAN", "starting_structure": "a calculated one from the Open Quantum Materials Database"}, "ground_state": {"method": "r²SCAN", "program": "dft", "energy_above_hull_meV_per_atom": 17, "band_gap_eV": 0.0, "magnetic_order": "antiferromagnetic", "kind_of_order_is_decided_in_this_method": false}, "notes_on_the_results": {"notes": ["HSE06 can hold up moments and open a false gap in a compound of a 4d or 5d metal that is really a metal, as many ruthenates and molybdates are.", "The structure was relaxed as a metal's, since r²SCAN leaves it no gap.", "The remaining notes are on the crystal's structure and ground state.", "The magnetic order is undecided, since the lowest states are too close to rank with confidence.", "The ground state leaves out spin–orbit coupling, which is strong on Rh, and can change or remove the moments, and with them the order and any gap."]}, "run_times": {"this_property": ["HSE06 single point with band energies (24 atoms, 75 k-points, bands at 11 k-points, spin-polarised): 3.3 min on 16 vCPUs (Intel Xeon)."]}}